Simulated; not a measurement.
{"material": "amorphous Al₅₀Ti₅₀ oxide", "nominal_atomic_percent": {"Al": 18.18, "O": 63.64, "Ti": 18.18}, "how_its_cells_were_made": "The learned potential PET-MAD-S 1.6 cooled 6 melts of about 99 atoms (starting temperature 3100 to 3400 K) at 67 to 75 K/ps, with its pressure corrected to DFT's, to 45% of their starting temperature, and then to 300 K in a few ps. VASP, in r²SCAN+rVV10 without spin, then relaxed each glass's atoms and volume at 0 K. Springs kept the hot anions from pairing. So fast a quench leaves more disorder than a real glass has, and the composition may really crystallise or unmix.", "cell": "Number 3 of 6. One cell's values scatter about the glass's.", "atoms_in_the_cell": {"Al": 18, "O": 63, "Ti": 18}, "structure": {"method": "A learned potential's quench, last relaxed in r²SCAN+rVV10 by our DFT code.", "cubic_cell_side_angstrom": 10.194, "positions_angstrom": {"Al": [[9.98, 6.97, 7.46], [6.42, 5.6, 0.86], [2.63, 5.29, 7.68], [0.05, 2.78, 2.62], [2.54, 1.63, 2.0], [8.35, 5.29, 2.89], [1.69, 7.6, 9.66], [6.68, 0.62, 5.06], [4.33, 7.39, 1.29], [4.71, 7.46, 8.78], [4.56, 1.56, 9.8], [5.28, 4.34, 8.13], [9.0, 7.47, 0.44], [2.52, 7.97, 5.87], [3.93, 2.22, 6.77], [3.33, 4.8, 2.15], [2.01, 0.97, 4.73], [4.41, 2.41, 3.75]], "O": [[10.02, 4.52, 3.06], [6.86, 0.52, 1.72], [3.9, 4.23, 6.63], [9.18, 0.11, 7.53], [9.73, 4.64, 9.9], [8.0, 2.56, 10.19], [4.78, 5.71, 1.72], [1.98, 3.85, 8.44], [8.06, 1.97, 5.39], [8.45, 7.78, 6.35], [5.61, 1.92, 6.06], [0.62, 1.46, 8.7], [3.49, 3.1, 2.4], [0.95, 2.58, 1.08], [0.4, 3.69, 5.55], [1.77, 10.01, 1.7], [0.57, 7.55, 0.88], [8.81, 2.77, 7.88], [8.76, 1.9, 2.62], [5.04, 10.06, 9.83], [3.99, 7.49, 4.83], [6.7, 9.77, 6.56], [3.38, 7.68, 10.01], [0.92, 8.42, 6.64], [7.04, 4.29, 2.15], [7.86, 9.75, 4.14], [6.51, 4.73, 9.48], [9.94, 6.19, 5.73], [5.84, 7.33, 0.14], [5.27, 9.64, 4.77], [4.68, 2.64, 8.4], [5.08, 4.13, 4.35], [2.39, 9.41, 4.63], [0.8, 7.07, 3.82], [0.61, 0.98, 5.81], [3.0, 7.75, 2.47], [6.61, 4.33, 6.86], [7.89, 4.62, 4.68], [2.93, 1.49, 0.21], [10.05, 9.23, 3.3], [6.18, 2.0, 3.67], [8.13, 8.7, 1.32], [4.23, 5.76, 8.46], [7.47, 10.06, 9.32], [3.84, 8.21, 7.21], [5.46, 2.47, 0.8], [3.26, 2.14, 5.11], [6.23, 7.82, 7.89], [5.24, 8.68, 2.14], [2.74, 5.17, 3.82], [2.79, 0.79, 7.23], [1.3, 1.81, 3.37], [8.27, 6.88, 3.79], [2.2, 5.12, 0.86], [8.14, 6.14, 1.21], [3.79, 0.76, 3.02], [1.31, 6.44, 8.4], [1.45, 9.28, 9.12], [9.11, 7.79, 8.89], [9.64, 0.42, 0.52], [5.97, 6.49, 5.65], [2.35, 6.08, 6.06], [8.67, 5.56, 7.68]], "Ti": [[9.62, 2.32, 6.25], [1.24, 0.56, 0.03], [6.94, 2.46, 1.71], [1.27, 8.34, 2.43], [8.28, 4.18, 8.96], [7.83, 9.02, 7.8], [1.17, 0.05, 7.44], [4.05, 9.18, 3.51], [6.34, 9.32, 0.65], [5.42, 8.27, 6.17], [8.52, 10.18, 2.51], [9.38, 7.94, 4.61], [8.83, 1.17, 9.23], [7.75, 5.86, 6.05], [1.25, 4.0, 10.05], [0.92, 5.25, 4.61], [4.12, 5.5, 5.15], [6.61, 3.29, 5.25]]}}, "density": {"method": "The volume that VASP's r²SCAN+rVV10 gave after the learned potential's quench.", "known_error": "It was 4% from the measured density (root mean square) in 45 oxide glasses and dense films.", "g_per_cm3": 3.69}, "thermal_conductivity": {"method": "Calculated by the harmonic theory of Allen and Feldman, in r²SCAN+rVV10 without spin, by our plane-wave PAW DFT code. That relaxed the cell's atoms again at its volume, to 0.003 eV/Å, and found its force constants by perturbation theory, at 500 eV and Γ. They were interpolated to 4×4×4 wavevectors, with the long-ranged forces of the Born charges. A mode's diffusivity sums its couplings to the others by the heat flux, and we gave that sum's delta function a Gaussian's standard deviation of 1.4 meV, which is four spacings of the lower half of the modes. The modes have Bose–Einstein statistics, and the structure is frozen at every temperature. Anharmonicity, the long free paths of sound waves, any electrons' heat and a film's interfaces are left out.", "known_error": "It usually reads low, and it failed its check on films. For about 55 bulk oxide glasses at room temperature, it gave a median 0.8 of the measured value, and 0.65 to 1.1 for eight in ten. About a quarter of those were measured as diffusivities, which we multiplied by our own heat capacities. For 19 oxide and nitride films the median was 0.8 too, but that range was 0.5 to 1.6, and it predicted the changes between one laboratory's films no better than assuming none. In–Zn and In–Ga–Zn oxides read 0.45 to 0.75, and no oxide of Hf or Zr could be checked. Other temperatures are nearly unchecked, and the cold values can be much lower still, as Si₃N₄'s was at 100 K.", "at_300_k_w_per_m_k": 1.37, "along_x_y_and_z_at_300_k_w_per_m_k": [1.41, 1.31, 1.38], "by_temperature_w_per_m_k": {"100 K": 0.527, "150 K": 0.835, "200 K": 1.07, "250 K": 1.24, "300 K": 1.37, "400 K": 1.53, "500 K": 1.61, "600 K": 1.67}}, "dielectric_response": {"method": "Perturbation theory in r²SCAN+rVV10 by our DFT code, on a shifted 2×2×2 mesh, with the ions' part from the harmonic modes at Γ. One soft mode can dominate that part in a cell.", "known_error": "These weren't themselves checked against measurements. In 356 oxide cells both constants were a median 2% above those of a method in VASP, whose static constant erred by about 25% against measured oxides. That one was 1.6 to 1.8 times too high for five of nine films with much La or Zr, and only 0.4 to 0.6 of the four highest measured constants, those of Nb₂O₅, SrTa₂O₆, LaLuO₃ and a bismuth borate.", "electronic_dielectric_constant": 4.3, "static_dielectric_constant": 17.5, "mean_born_charges_e": {"Al": 3.14, "O": -2.26, "Ti": 4.77}}, "run_times": ["r²SCAN+rVV10 relaxation, perturbation theory with a field and Allen–Feldman sums in our DFT code (99 atoms): 391 s on 16 vCPUs (AMD EPYC)."]}